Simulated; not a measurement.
{"formula": "AlSiP3", "space_group": "Pnma", "property": "point defect", "of": {"defect": "interstitial H"}, "method": {"name": "r²SCAN supercell at one k-point, searched from several starting structures in PBEsol, corrected for its size, and set against HSE06's band edges", "program": "VASP 6.6.1, with our DFT code for the band edges and the permittivity, and pydefect 0.10.1 for the correction", "known_error": "Hydrogen's levels were 0.07 eV from measured ones on average in eight semiconductors; formation energies were 0.5 eV off for Schottky and Frenkel pairs, nearly all in halides, and a like calculation of neutral oxygen vacancies was 0.8 eV off."}, "notes": ["Charges from +1 to −1 were calculated, in a supercell of 80 atoms whose images lie 11.8 Å apart. There, at one mean-value k-point, away from Γ, VASP relaxed 13 defect structures with PBEsol, and then, with r²SCAN, the best at each charge that the defect held. A relaxation stops, often at its first step in the second functional, once it is predicted to gain under 4 meV more in the first or 8 meV in the second, and that gain is counted. One that runs out of steps may have up to 50 meV left. The size correction (after Kumagai and Oba) uses a static permittivity of 15 to 22 by axis.", "H₂ is taken as no richer than at 1000 K and 1 bar, and all else is at 0 K.", "Only its likeliest places were calculated, so a lower one may have been missed. Only the nearest neighbours are listed, so longer bonds may be left out."], "structure": {"cell": {"a": 5.886, "b": 9.886, "c": 6.114}, "sites": [["Al", "4a", 0, 0, 0], ["Si", "4c", 0.0001, 0.25, 0.4378], ["P", "4c", 0.1136, 0.25, 0.0878], ["P", "8d", 0.1101, 0.0588, 0.6068]], "relaxed_in": "r²SCAN", "starting_structure": "a measured one from the Crystallography Open Database"}, "values": {"host_band_gap_eV": 0.87, "stable_charges": [1, -1], "transition_levels": [{"charges": "+1/-1", "above_valence_band_eV": 0.72, "below_conduction_band_eV": 0.15}], "formation_energy_with_fermi_level_at_valence_band_top_eV": {"+1": 0.97, "-1": 2.42}, "formation_energy_with_fermi_level_in_mid_gap_eV": 1.4, "growth_for_these_energies": {"favours_the_defect": "most", "chemical_potentials_from_elements_at_0_K_eV": {"H": -0.71}, "in_equilibrium_with": ["H₂ gas at 1000 K and 1 bar"]}}, "ground_state": {"method": "r²SCAN", "program": "our DFT code", "energy_above_hull_meV_per_atom": 12, "magnetic_order": "none"}, "notes_on_the_results": {"notes": ["Aligned by the mean electrostatic potential, HSE06's valence-band top lies 0.26 eV below r²SCAN's, and its conduction-band bottom 0.08 eV above r²SCAN's, whose gap is 0.53 eV with the supercell's settings. Unless it is said below, a deep level stays put while those edges move, so its depth changes by that edge's shift.", "The level (+1/−1) takes more than one electron at once (negative U), and there the charge 0 lies 0.13 eV higher by a hydrogen-like estimate.", "At a charge of +1, it has 1 P at 1.43 Å. At a charge of −1, it has 1 Si at 1.56 Å.", "The remaining notes are on the crystal's structure and ground state.", "At its size, the gap in r²SCAN is typically 20 to 40% too narrow, by our tests, and can be under half the real one."]}, "run_times": {"this_property": ["Our DFT code, r²SCAN single point (20 atoms, 36 k-points): 7 s on 4 vCPUs (AMD EPYC).", "Our DFT code, HSE06 single point with band energies (20 atoms, 75 k-points, bands at 6 k-points): 4.6 min on 16 vCPUs (AMD EPYC).", "Our DFT code, r²SCAN single point with band energies (20 atoms, 75 k-points, bands at 4 k-points): 11 s on 4 vCPUs (AMD EPYC).", "Our DFT code, r²SCAN DFPT Γ-point phonons, permittivity and Born charges with their ground state (20 atoms, 48 k-points, 280-point k-mesh for the density and further k-points of its own for the field's response): 88 s on 16 vCPUs (AMD EPYC).", "pydefect, finite-size charge corrections, 13 runs: 2 to 3 s each on 4 vCPUs (AMD EPYC), summing to 37 s.", "Its runs, timed or not, include those on the perfect crystal, and any on an element, but not those behind its hull of competing phases."]}}